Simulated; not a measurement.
{"formula": "NaBaCe2(CO3)4F", "space_group": "P6_3/mmc", "property": "dielectric response", "method": {"name": "r²SCAN+U (U = 1 eV on Ce) finite displacements for the vibrations and the Born charges, by forces and Berry phases, and HSE06 perturbation theory for the electronic permittivity, at 0 K, in its magnetic order", "program": "dft", "known_error": "In our tests of this method on magnetic insulators in which HSE06 gave a value, most of them with a U, the electronic permittivity was typically 5% from the measured one (12 crystals, whose mean errors reached 10%), and the static one typically 7% (15, many measured at room temperature, whose mean errors reached 21%)."}, "notes": ["Perturbation theory here doesn't take r²SCAN with spin, so the electronic permittivity is HSE06's, on the same structure.", "The indices and the reflectance, at normal incidence, hold well below the gap and above the vibrations, and the polarisability is by Clausius and Mossotti's relation. A single permittivity is a mean over directions, and the single index and the reflectance follow from the mean electronic permittivity. The principal indices are listed lowest first, and the birefringence is their spread.", "Tensors have x along a and y in the plane of a and b, and a Born tensor is that of the atom at its site's listed position, with a row for each direction of the field. An element's sites are numbered in the structure's order.", "The listed frequencies are harmonic, at Γ and transverse, with each degenerate set given once. Stability away from Γ wasn't calculated.", "The remaining notes are on the crystal's structure and ground state.", "In our tests on UO₂, CeO₂ and CeF₃, the gap in r²SCAN+U was about 1 to 3 eV too narrow (against the measured gaps in Chen and Kaltsoyannis, J. Phys. Chem. C 126, 11426, 2022; Lukens et al., Chemical Science, 2023; and Itoh et al., Journal of Luminescence, 2009).", "r²SCAN+U can choose the wrong magnetic order, or give one to a crystal that really has none."], "caution": "The crystal's structure or ground state is in some doubt; see the notes after the results.", "values": {"static_permittivity": 15.8, "electronic_permittivity": 2.97, "ionic_permittivity": 12.9, "refractive_index": 1.72, "principal_refractive_indices": [1.579, 1.791, 1.791], "birefringence": 0.212, "reflectance_below_the_gap": 0.071, "electronic_polarisability_Å3_per_formula_unit": 24.4, "static_permittivity_tensor": [[19.7, 0, 0], [0, 19.7, 0], [0, 0, 8.06]], "electronic_permittivity_tensor": [[3.21, 0, 0], [0, 3.21, 0], [0, 0, 2.49]], "born_charges_e": [{"site": "Na", "mean": 1.21, "tensor": [[1.19, 0, 0], [0, 1.19, 0], [0, 0, 1.25]]}, {"site": "Ba", "mean": 2.7, "tensor": [[2.76, 0, 0], [0, 2.76, 0], [0, 0, 2.57]]}, {"site": "Ce", "mean": 4.4, "tensor": [[4.59, 0, 0], [0, 4.59, 0], [0, 0, 4.02]]}, {"site": "C1", "mean": 2.01, "tensor": [[2.85, 0, 0], [0, 2.85, 0], [0, 0, 0.34]]}, {"site": "C2", "mean": 2.41, "tensor": [[3.49, 0, 0], [0, 3.49, 0], [0, 0, 0.23]]}, {"site": "O1", "mean": -1.55, "tensor": [[-1.83, 0, 0], [0, -2.13, 0.14], [0, -0.01, -0.69]]}, {"site": "O2", "mean": -1.78, "tensor": [[-1.4, 0, 0], [0, -2.89, -0.36], [0, -0.22, -1.04]]}, {"site": "F", "mean": -1.6, "tensor": [[-1.08, 0, 0], [0, -1.08, 0], [0, 0, -2.63]]}], "infrared_active_frequencies_cm-1": [69, 100, 106, 136, 152, 186, 191, 213, 217, 244, 268, 394, 686, 710, 847, 870, 1100, 1106, 1413, 1490], "permittivity_that_each_adds": [0.23, 7.43, 0.71, 0.45, 1.26, 0.67, 0.54, 0.44, 0.35, 0.21, 0.02, 0.13, 0.0, 0.04, 0.01, 0.01, 0.0, 0.0, 0.28, 0.08], "other_optical_frequencies_cm-1": [31, 33, 55, 68, 75, 78, 79, 79, 89, 89, 99, 125, 129, 131, 138, 140, 153, 168, 179, 179, 187, 194, 194, 195, 195, 202, 206, 226, 229, 252, 253, 263, 271, 274, 296, 300, 305, 435, 686, 687, 687, 708, 708, 710, 852, 859, 859, 872, 872, 877, 1100, 1100, 1100, 1106, 1106, 1107, 1412, 1436, 1437, 1476, 1478, 1491], "highest_polar_longitudinal_frequency_cm-1": 1564}, "structure": {"cell": {"a": 5.099, "c": 22.933}, "sites": [["Na", "2c", "1/3", "2/3", 0.25], ["Ba", "2a", 0, 0, 0], ["Ce", "4f", "1/3", "2/3", 0.6465], ["C", "4e", 0, 0, 0.1775], ["C", "4f", "1/3", "2/3", 0.0665], ["O", "12k", 0.1452, 0.2904, 0.1763], ["O", "12k", 0.4788, 0.9576, 0.0652], ["F", "2d", "1/3", "2/3", 0.75]], "relaxed_in": "r²SCAN+U (U = 1 eV on Ce)", "starting_structure": "a calculated one from the Materials Project"}, "ground_state": {"method": "r²SCAN+U", "program": "dft", "energy_above_hull_meV_per_atom": 0, "magnetic_order": "ferromagnetic", "kind_of_order_is_decided_in_this_method": false}, "notes_on_the_results": {"notes": ["Of the 12.9 that the ions add to the mean permittivity, 7.43 comes from the vibration at 100 cm⁻¹ (kinetic energy 70% F) and 1.26 from that at 152 cm⁻¹ (33% Na, 32% O and 24% Ce). The lowest vibration that adds 0.1 or more is at 69 cm⁻¹ (64% Ba and 19% Ce), and adds 0.23. The polar vibrations' mean frequency, weighted by what each adds and taken over inverse squares, is 114 cm⁻¹.", "The lowest optical vibration's kinetic energy is 56% Ce and 28% O, and the highest one's 73% C and 27% O.", "The structure's symmetry forbids piezoelectricity.", "For comparison, the crystal was relaxed again and calculated wholly in PBEsol, with a U of 4 eV on Ce. Its volume there is 1.2% smaller. Its gap on the k-mesh is then 3.74 eV. That gives a mean electronic permittivity of 3.30 and no firm static one, with the lowest vibration at 35i cm⁻¹. That relaxation, and any run in PBEsol with phonons or Berry phases, count in this record's times, but not in its values.", "The remaining notes are on the crystal's structure and ground state.", "The magnetic order is undecided, since the lowest states are too close to rank with confidence."]}, "run_times": {"this_property": ["r²SCAN+U finite-difference Γ-point phonons with their ground state (42 atoms, 54 k-points, spin-polarised): 53 min on 16 vCPUs (AMD EPYC).", "r²SCAN+U single point with Berry-phase polarisation, 20 runs (42 atoms, 72 k-points, spin-polarised): 2.4 to 12 min each on 16 vCPUs, summing to 2.0 h.", "HSE06 single point (42 atoms, 16 k-points, spin-polarised): 4.5 min on 16 vCPUs (Intel Xeon).", "HSE06 DFPT permittivity and Born charges with their ground state (42 atoms, 16 k-points, spin-polarised): 18 min on 32 vCPUs (AMD EPYC).", "PBEsol+U single point, 2 runs (42 atoms, 25 k-points, spin-polarised): 41 to 52 s each on 4 vCPUs (AMD EPYC).", "PBEsol+U single point (42 atoms, 128 k-points, spin-polarised): 46 s on 16 vCPUs (AMD EPYC).", "PBEsol+U search for the lowest filling of the orbitals (42 atoms, 9 k-points, spin-polarised, light settings): 2.6 min on 4 vCPUs (AMD EPYC).", "PBEsol+U relaxation (42 atoms, 25 k-points, spin-polarised, 8 steps): 87 s on 16 vCPUs (AMD EPYC).", "PBEsol+U single point with band energies, 2 runs (42 atoms, 128 k-points, spin-polarised): 53 s (bands at 16 k-points) and 56 s (bands at 24 k-points) on 16 vCPUs (AMD EPYC).", "PBEsol+U DFPT Γ-point phonons, permittivity and Born charges with their ground state (42 atoms, 25 k-points, spin-polarised): 44 min on 16 vCPUs (AMD EPYC).", "Together these used 71 vCPU-hours."]}}